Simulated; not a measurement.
{"formula": "Na2NpTiS4", "space_group": "P2/m", "property": "magnetic ground state among collinear orders", "method": {"name": "r²SCAN", "program": "dft", "known_error": "On compounds of Ce, Yb and the actinides in our tests, it told rightly whether a magnet has a net moment or is an antiferromagnet in 29 of 41, and gave moments to 30 of 43 that have no magnetic order."}, "notes": ["The moments are spins alone, and a site's is that within a sphere whose radius is about 0.4 of its atom's shortest bond.", "A label such as S1 counts that element's sites, in the structure's order.", "The values with spin–orbit coupling rest on a further run, with no atom moved and the spins started along c. All the others leave it out. A small change in an actinide's spin doesn't show that the coupling matters little.", "A partly filled 5f shell has several states in r²SCAN, and a calculation can end in one that is up to 0.1 eV per atom above the lowest, with another gap and another ranking of the magnetic orders.", "The moments on neptunium are the spins alone, without the orbital moment, which opposes the spin and is usually as large or larger. The real moments on neptunium, and their order, may be quite different, or they may vanish.", "r²SCAN puts the filled 5f levels of neptunium too high and the empty ones too low, so the real gap may be much wider than r²SCAN's.", "The ground state's two gaps alone don't show whether spin–orbit coupling has inverted the bands."], "caution": "Some of these results are doubtful; see the notes after them.", "structure": {"cell": {"a": 6.569, "b": 3.868, "c": 6.998, "beta": 108.54}, "sites": [["Na", "1a", 0, 0, 0], ["Na", "1e", 0.5, 0.5, 0], ["Np", "1f", 0, 0.5, 0.5], ["Ti", "1g", 0.5, 0, 0.5], ["S", "2m", 0.2569, 0, 0.7304], ["S", "2n", 0.2785, 0.5, 0.2865]], "relaxed_in": "r²SCAN", "starting_structure": "a calculated one from the Alexandria database"}, "values": {"magnetic_order": "antiferromagnetic", "kind_of_order_is_decided_in_this_method": false, "net_moment_μB_per_formula_unit": 0.0, "site_moments_μB": {"Np": [3.32, -3.32], "Ti": [1.12, -1.12], "S1": [0.03, -0.03], "S2": [0.06, -0.06]}, "with_spin_orbit": {"sizes_of_spin_moments_μB": {"Np": 3.14, "Ti": 1.14}}, "without_it_on_the_same_k_points": {"sizes_of_spin_moments_μB": {"Np": 3.32, "Ti": 1.12}}, "list_of_orders": [{"order": "the ground state's order (spins opposed in none of the Np–Ti pairs at 3.81 Å, none of the Np–Np pairs at 3.87 Å and all of the Np–Ti pairs at 6.99 Å)", "energy_meV_per_magnetic_atom": -0.4}, {"order": "spins opposed in none of the Np–Ti pairs at 3.81 Å, none of the Np–Np pairs at 3.87 Å and half of the Np–Ti pairs at 6.99 Å", "energy_meV_per_magnetic_atom": -0.2}, {"order": "parallel spins", "energy_meV_per_magnetic_atom": 0}, {"order": "spins opposed in all of the Np–Ti pairs at 3.81 Å, none of the Np–Np pairs at 3.87 Å and none of the Np–Ti pairs at 6.99 Å (0.9 μB on Ti)", "energy_meV_per_magnetic_atom": 135}, {"order": "Np opposed to Ti (spins opposed in all of the Np–Ti pairs at 3.81 Å, none of the Np–Np pairs at 3.87 Å and all of the Np–Ti pairs at 6.99 Å) (0.9 μB on Ti)", "energy_meV_per_magnetic_atom": 135}]}, "ground_state": {"method": "r²SCAN", "program": "dft", "energy_above_hull_meV_per_atom": 45}, "notes_on_the_results": {"notes": ["By their coarse meshes of k-points, the list's energies can be several meV off.", "The magnetic order is undecided, since the lowest states are too close to rank with confidence. One of them has a net moment of 5.0 μB per formula unit, and the values are for another. Spins are parallel out to 6.67 Å, and opposed in all of the Np–Ti pairs at 6.99 Å and in all of the Np–Np pairs at 7.00 Å. The spins form alternating (001) layers, 6.6 Å apart.", "This is the lowest state found from 14 collinear starts. The list's distances and energies, per Np or Ti atom, are from rougher runs with fewer k-points, on the structure relaxed from parallel spins. With the full k-points, and relaxed only where that promised a gain, this state lies 0.3 meV per Np or Ti atom below parallel spins. Relaxing this order promised next to no gain, so its structure is the one to which the parallel start relaxed. The gap depends on the order: in r²SCAN and on the same k-points, another state, with a net moment of 5.0 μB per formula unit, has a gap that is 0.08 eV narrower. The list leaves out further states, from +18.7 up."]}}